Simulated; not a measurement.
{"formula": "BaSr5Au3", "space_group": "P2/m", "property": "Mössbauer parameters", "of": {"nucleus": "197Au"}, "method": {"name": "r²SCAN", "program": "dft", "known_error": "Those of linear gold(I) were 11 to 38% too small, and those of square-planar gold(III) up to 1.9 mm/s off, most of all where the measured one is near zero."}, "notes": ["Spin–orbit coupling is left out, which can move the gradients at and beside Au. In our tests it moved some heavy elements' by next to nothing, and Bi's in Bi₂Se₃ by over half.", "Where the asymmetry is near 1, the signs and Vzz's axis say little.", "The line was fitted to shifts from −1.47 to +2.45 mm/s, so one outside that range may be further off."], "caution": "Some of these results are doubtful; see the notes after them.", "values": {"sites": {"Au1": {"isomer_shift_mm_per_s": null, "quadrupole_splitting_mm_per_s": -0.38, "Vzz_1e21_V_per_m2": -3.09, "asymmetry": 0.97, "Vzz_axis": "at 44° to its shortest bond (to Sr)"}, "Au2": {"isomer_shift_mm_per_s": null, "quadrupole_splitting_mm_per_s": -0.15}, "Au3": {"isomer_shift_mm_per_s": null, "quadrupole_splitting_mm_per_s": 0.23, "Vzz_1e21_V_per_m2": 1.99, "asymmetry": 0.83, "Vzz_axis": "along its bonds to Ba and Sr"}, "Au4": {"isomer_shift_mm_per_s": null, "quadrupole_splitting_mm_per_s": -1.05, "Vzz_1e21_V_per_m2": -9.94, "asymmetry": 0.01, "Vzz_axis": "towards a neighbouring Sr"}}}, "structure": {"cell": {"a": 7.34, "b": 4.611, "c": 22.801, "beta": 90.77}, "sites": [["Ba", "2m", 0.2692, 0, 0.2255], ["Sr", "2m", 0.2603, 0, 0.8919], ["Sr", "2m", 0.2807, 0, 0.5603], ["Sr", "2n", 0.2157, 0.5, 0.3968], ["Sr", "2n", 0.2343, 0.5, 0.7232], ["Sr", "2n", 0.2374, 0.5, 0.0551], ["Au", "1a", 0, 0, 0], ["Au", "1h", 0.5, 0.5, 0.5], ["Au", "2m", 0.0082, 0, 0.664], ["Au", "2n", 0.4878, 0.5, 0.8366]], "relaxed_in": "r²SCAN", "starting_structure": "a calculated one from the Alexandria database"}, "ground_state": {"method": "r²SCAN", "program": "dft", "energy_above_hull_meV_per_atom": 3, "magnetic_order": "none", "kind_of_order_is_decided_in_this_method": false}, "notes_on_the_results": {"notes": ["The parameters are for atoms at rest. Velocities are for the γ ray of 77.3 keV. The splitting has the sign of eQVzz, for the ground level's tabulated quadrupole moment Q of +547 mb (Stone, IAEA, INDC(NDS)-0833, 2021). A site's number counts its element's sites in the structure's order.", "At Au1 the isomer shift comes out as +8.44 mm/s.", "At Au1, a coarser mesh of k-points changes the quadrupole splitting by 0.02 mm/s.", "At Au2 the isomer shift comes out as +8.54 mm/s.", "At Au2, a coarser mesh of k-points changes the quadrupole splitting by 0.06 mm/s.", "So its gradient, in 10²¹ V/m², isn't given as a value: Vzz = −1.34 at 16° to its shortest bond (to Sr) and η = 0.38.", "At Au3 the isomer shift comes out as +8.53 mm/s.", "At Au3, a coarser mesh of k-points changes the quadrupole splitting by 0.03 mm/s.", "At Au4 the isomer shift comes out as +8.60 mm/s.", "By Löwdin's projections in the DFT code, Au1's d orbitals hold 9.69 electrons, and dxy + dx²−y² − (dxz + dyz)/2 − dz² is 0.00, with z along the axis of Vzz; Au3's d orbitals hold 9.69 electrons, and dxy + dx²−y² − (dxz + dyz)/2 − dz² is +0.01, with z along the axis of Vzz; Au4's d orbitals hold 9.69 electrons, and dxy + dx²−y² − (dxz + dyz)/2 − dz² is 0.00, with z along the axis of Vzz. These counts move charge from anions to cations, so they compare only between sites with like neighbours, and to about 0.03 electron. A positive imbalance makes Vzz more positive, but uneven p orbitals, which aren't counted, often outweigh it.", "The isomer shift is against a source in Pt, from the density at the nucleus by a straight line that is fitted to the measured shifts of 12 sites. It misses those by nearly a fifth of their range, so the shift isn't given as a value.", "The remaining notes are on the crystal's structure and ground state.", "The crystal's relaxation moved far from the starting structure."]}, "run_times": {"this_property": ["r²SCAN single point with electric field gradients (18 atoms, 252 k-points): 68 s on 16 vCPUs (Intel Xeon).", "r²SCAN single point with electric field gradients on a coarser k-mesh as a check (18 atoms, 140 k-points): 84 s on 4 vCPUs (Intel Xeon).", "r²SCAN single point (18 atoms, 140 k-points): 41 s on 16 vCPUs (AMD EPYC).", "Together these used 35 vCPU-minutes."]}}